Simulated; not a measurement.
{"formula": "Ca3Fe2Sn7", "space_group": "Cmmm", "property": "electric field gradients and quadrupole couplings", "method": {"name": "r²SCAN", "program": "dft", "known_error": "In our tests on 74 crystals, none a known magnet or with a U, 83 quadrupole couplings lay typically 10% from the measured ones, but small ones can be far off, and in four salts with nearly degenerate d orbitals Fe's Mössbauer splittings were mostly 1.6 to 3 times too large."}, "notes": ["The gradients are for atoms at rest. Vzz is the tensor's principal value of largest size. A coupling is the size of eQVzz/h, for the isotope's tabulated quadrupole moment Q (Stone, IAEA, INDC(NDS)-0833, 2021). A site's number counts its element's sites in the structure's order.", "Spin–orbit coupling is left out, which can move the gradients at and beside Sn. In our tests it moved some heavy elements' by next to nothing, and Bi's in Bi₂Se₃ by over half.", "The gradients are those of the magnetic state, whose order, uneven filling of the orbitals or slight distortion can give a site a gradient or an asymmetry that the structure's symmetry forbids. Where it makes a site's atoms differ, the largest is given. An NQR line leaves out the hyperfine field of that order, which would split it.", "The remaining notes are on the crystal's structure and ground state.", "r²SCAN puts the magnetic metals Cr, Fe and Co too low in energy beside many of their compounds, so one that has been made can seem unstable, most of all where that element is among its competing phases. r²SCAN puts grey tin, the reference for Sn, about 0.1 eV per atom too far below white tin, the metal (against the real difference in Mehl et al., arXiv:2010.07168). So a metal's formation energy can be about 0.1 eV too high for each Sn atom, as our fit to measured intermetallics also finds, with a wide scatter. That changes its energy above the hull only where elemental Sn is a competing phase.", "r²SCAN can give a metal moments that are too large, or that the real one lacks, and can choose the wrong order."], "caution": "Some of these results are doubtful; see the notes after them.", "structure": {"cell": {"a": 4.604, "b": 27.797, "c": 4.707}, "sites": [["Ca", "2a", 0, 0, 0], ["Ca", "4j", 0, 0.316, 0.5], ["Fe", "4i", 0, 0.1273, 0], ["Sn", "2c", 0.5, 0, 0.5], ["Sn", "4i", 0, 0.2184, 0], ["Sn", "4i", 0, 0.4129, 0], ["Sn", "4j", 0, 0.0881, 0.5]], "relaxed_in": "r²SCAN", "starting_structure": "a guess, made by putting other elements into a known structure and scaling its cell"}, "values": {"sites": {"Ca1": {"Vzz_1e21_V_per_m2": 0.48, "asymmetry": 0.91, "Vzz_axis": "along c", "isotope": "43Ca", "quadrupole_coupling_size_MHz": 0.474, "highest_NQR_line_MHz": 0.093}, "Ca2": {"Vzz_1e21_V_per_m2": 0.49, "asymmetry": 0.87, "Vzz_axis": "at 77° to its shortest bond (to Sn)", "isotope": "43Ca", "quadrupole_coupling_size_MHz": 0.485, "highest_NQR_line_MHz": 0.096}, "Fe": {"Vzz_1e21_V_per_m2": 2.53, "asymmetry": 0.2}, "Sn1": {"Vzz_1e21_V_per_m2": 13.1, "asymmetry": 0.31}, "Sn2": {"Vzz_1e21_V_per_m2": 12.9, "asymmetry": 0.09}, "Sn3": {"Vzz_1e21_V_per_m2": 24.0, "asymmetry": 0.4}, "Sn4": {"Vzz_1e21_V_per_m2": 19.7, "asymmetry": 0.58}}}, "ground_state": {"method": "r²SCAN", "program": "dft", "energy_above_hull_meV_per_atom": 149, "magnetic_order": "antiferromagnetic"}, "notes_on_the_results": {"notes": ["At Fe, Sn1, Sn2, Sn3 and Sn4, a coarser mesh of k-points may change the gradient by up to a quarter, or by 0.04 × 10²¹ V/m² where it is small.", "Where the asymmetry is near 1, Vzz's sign and axis say little.", "The remaining notes are on the crystal's structure and ground state.", "In its magnetic order, a distortion strains the crystal by up to 0.2% and shifts atoms by up to 0.03 Å, which is averaged out in the structure that is given."]}, "run_times": {"this_property": ["r²SCAN single point with electric field gradients, 2 runs (24 atoms, spin-polarised): 63 s (168 k-points) and 2.5 min (336 k-points) on 16 vCPUs (AMD EPYC)."]}}